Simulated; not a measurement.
{"film": "amorphous In–Ga–Zn oxide (In:Ga:Zn = 5:1:3)", "defect": "an oxygen vacancy", "method": "Plane-wave PAW DFT in VASP 6.6.1, with the potentials In_d, Ga_d_GW, Zn, O and H, at 450 eV, in a periodic amorphous cell of about 72 metal atoms, made self-consistent at the one k-point (¼, ¼, ¼). Each run begins with a rough one in PBEsol, which in a charged cell gives a BRMIX warning, as it starts from neutral atoms. Every run is a single point at a structure that r²SCAN relaxed in our DFT code, in a cell that a learned potential had quenched. A defect's structure is a minimum from a search about one site. It needn't be the lowest there, nor its charge the stable one. The cell has one defect for about 100 O, and a uniform background cancels any charge. Its O are matched to the perfect film's by the least movement, which also names any vacant site, and a distance from the defect is from the nearest of that site and its H. r²SCAN and LAK are meta-GGAs, and HSE06 is a screened hybrid. A quadrupole coupling, as NMR sees it, is C_Q = eQV_zz/h, where V_zz is the largest principal value in size of the electric field gradient at the nucleus, with the atoms at rest and no spin. η is that tensor's asymmetry, from 0 to 1, and near 1 the sign of C_Q means little. Q is 2.85783 for ²H, −25.58 for ¹⁷O, 772 for ¹¹⁵In, 107 for ⁷¹Ga and 122 for ⁶⁷Zn, in mb (Pyykkö, Mol. Phys. 116, 1328, 2018), the last good to 8%. The cores are frozen, so their polarisation is left out. The atoms described are any H, any hydroxyl's O, the nearest metal to any H on metal and, where electrons are trapped, the nearby metal or pair of metals whose spheres gain most s electrons in r²SCAN. Beside an H, those must also match the metals that hold the electrons in our DFT code. If that leaves no O or no metal, the most changed one is added, which is that within 4 Å whose 1s level the defect moves most, up or down. In, Ga and Zn count as bonded to O within 2.65, 2.35 and 2.5 Å, and to H within 2.45, 2.2 and 2.25, and H to O within 1.3.", "film's_making": "The film is modelled by 6 cubic, periodic and stoichiometric cells of 168 atoms, with no surface and no hydrogen of their own. A learned potential cooled each from a melt, at 10 K/ps from 1,900 to 700 K, at no pressure. 2 more of this film's cells were dropped for beginning to crystallise. r²SCAN relaxed the cells to zero pressure, though a cube keeps a shear stress of about 1 GPa, and aged them: it put a vacancy (neutral, and +2) or a proton at each O, or a hydride beside each metal atom, relaxed, undid that and relaxed again, and kept any form that was over 0.04 eV lower with no O–O or metal–metal bond. A wider search can still find lower ones. A sputtered or ALD film isn't made so, and its structure may differ.", "known_errors": "Against PySCF's r²SCAN with all electrons in 11 small molecules, the gradients at In, Ga and Zn were on average 10 to 12% too small with the usual potentials, and 2 to 4% with semicore ones, which free the next s and p shells. With either they were about 4% too small at O, and 3% too large at H. In four cells of amorphous InGaZnO₄, semicore potentials raised In's by 10%, Ga's by 9% and Zn's by 4%. No value here is corrected for that. In five defects' cells with the usual potentials, a cutoff of 600 eV or four k-points moved an element's in r²SCAN by under 1% on average. No larger cell was tried, and no second code has repeated a film.", "lab_check": "Against seven measured couplings of Zn, Ga and O in crystalline oxides and hydroxides, r²SCAN's median miss was 20%, which misses our bar of 15%, LAK's 20% and HSE06's 18%. r²SCAN's were 20 to 26% too small at three Ga, 43% at the one Zn, and up to 17% too large at three O. With semicore potentials, which we tried afterwards, its median miss was 18%. We found none at In or H, or in a film.", "series": "Quadrupole couplings: oxygen vacancies in amorphous In–Ga–Zn oxide (In:Ga:Zn = 5:1:3)", "cell": {"name": "cell 3, site 114", "atoms_with_no_defect": "In40 Ga8 Zn24 O96", "side_Å": 12.96, "film's_density_g/cm³": 6.31}, "charge": "0", "metals_about_the_vacant_site_in_the_perfect_film": "In3Zn", "atoms_within_4_Å_of_the_defect_or_described_below,_by_their_numbers_in_this_cell,_xyz_in_Å": "the vacant site: 0.00 0.00 0.00; In 18: 1.58 -0.50 0.34; O 123: -1.56 -0.45 -0.64; In 30: -0.13 1.91 -0.24; Zn 57: -1.15 -1.84 0.55; In 16: -0.83 -0.36 -2.55; O 81: 0.57 -2.68 0.60; O 93: 0.96 -1.35 -2.29; O 97: -0.11 1.59 -2.50; O 109: -2.25 2.18 0.26; O 126: -0.21 2.12 2.50; O 73: 3.04 0.57 -1.19; O 155: 1.64 2.99 0.20; O 79: -1.31 -1.96 2.61; In 27: -3.46 0.41 -0.60; O 82: 2.69 -1.19 1.98; In 3: -2.30 1.70 2.31; Zn 48: 2.64 -0.42 -2.80; O 120: -3.53 0.03 1.65; O 164: -2.82 1.15 -2.50; O 108: -2.93 -2.68 0.39", "about_this_form": ["In r²SCAN this form's highest filled level lies 0.3 to 0.7 eV under the conduction edge. ", "Zn 57 gains under 0.2 e of Bader charge in our DFT code's r²SCAN, or a tenth of the two trapped electrons, so it isn't counted as sharing them."], "nuclei": [{"nucleus": "¹⁷O of atom 108", "is": "the most changed O within 4 Å", "neighbours_(and_how_many_O_each_metal_has)": "Ga at 1.86 Å (4 O), Zn at 1.98 Å (4 O), In at 2.19 Å (6 O), In at 2.21 Å (5 O)", "from_the_defect_Å": 3.99, "in_the_perfect_film": "Ga at 1.89 Å (5 O), Zn at 2.06 Å (5 O), In at 2.10 Å (6 O), In at 2.12 Å (5 O)", "moved_from_there_Å": 0.22, "in_the_perfect_film_in_r²SCAN": {"C_Q_MHz": -2.51, "η": 0.99}, "C_Q_MHz": {"r²SCAN": -3.14, "LAK": -3.03, "HSE06": -3.23}, "η": {"r²SCAN": 0.32, "LAK": 0.33, "HSE06": 0.34}}, {"nucleus": "¹¹⁵In of atom 18", "is": "a metal with a share of the trapped electrons", "neighbours": "O at 2.10, 2.37 and 2.41 Å; nearest metal In at 3.01 Å", "from_the_defect_Å": 1.69, "in_the_perfect_film": "O at 2.12, 2.15, 2.22, 2.27, 2.31 and 2.44 Å; nearest metal Zn at 3.11 Å", "moved_from_there_Å": 0.62, "s_electrons_gained_in_r²SCAN": 0.24, "in_the_perfect_film_in_r²SCAN": {"C_Q_MHz": 198, "η": 0.83}, "C_Q_MHz": {"r²SCAN": -372, "LAK": -377, "HSE06": -397}, "η": {"r²SCAN": 0.42, "LAK": 0.38, "HSE06": 0.4}}, {"nucleus": "⁶⁷Zn of atom 57", "is": "a metal that gains s electrons but holds little of the trapped ones", "neighbours": "O at 1.88, 1.92, 1.98 and 2.06 Å; nearest metal In at 2.99 Å", "from_the_defect_Å": 2.23, "in_the_perfect_film": "O at 2.01, 2.06, 2.06, 2.06 and 2.11 Å; nearest metal In at 3.06 Å", "moved_from_there_Å": 0.2, "s_electrons_gained_in_r²SCAN": 0.06, "in_the_perfect_film_in_r²SCAN": {"C_Q_MHz": 21.0, "η": 0.17}, "C_Q_MHz": {"r²SCAN": 29.5, "LAK": 30.0, "HSE06": 30.1}, "η": {"r²SCAN": 0.68, "LAK": 0.67, "HSE06": 0.71}}], "other_atoms_within_4_Å": {"columns": "the atom (and its neighbours), its distance from the defect in Å, C_Q in MHz in the perfect film in r²SCAN, the same here in r²SCAN, LAK and HSE06, and η here in r²SCAN", "rows": ["O 123 (In2Zn, was In2GaZn) 1.75 2.72 3.06 2.83 3.33 0.30", "In 30 (4 O, was 5 O) 1.93 329 213 219 224 0.67", "In 16 (5 O) 2.70 223 52 51 58 0.48", "O 81 (In3Zn) 2.80 1.60 1.44 1.31 1.58 0.96", "O 93 (In2Zn, was In3Zn) 2.83 -2.59 -2.72 -2.56 -2.85 0.70", "O 97 (In4) 2.96 3.01 2.58 2.40 2.73 0.75", "O 109 (In4) 3.14 0.67 1.24 1.20 1.22 0.59", "O 126 (In2Ga) 3.28 5.32 5.06 4.69 5.37 0.35", "O 73 (In3Zn) 3.32 -1.72 -1.69 -1.62 -1.82 0.43", "O 155 (In3) 3.42 4.91 4.81 4.46 5.07 0.21", "O 79 (In2Zn2) 3.51 -3.01 -3.37 -3.19 -3.59 0.81", "In 27 (6 O) 3.53 -196 -255 -254 -270 0.56", "O 82 (In3) 3.55 -3.12 4.20 3.85 4.45 0.47", "In 3 (5 O) 3.68 -177 -169 -167 -178 0.50", "Zn 48 (4 O) 3.87 20.9 17.7 18.2 18.2 0.06", "O 120 (In4) 3.89 0.52 1.06 0.99 1.13 0.47", "O 164 (In4, was In3) 3.94 4.39 3.19 2.94 3.40 0.34"]}, "run_times": ["r²SCAN ground state, with core levels and field gradients, in VASP, 2 runs (167 to 168 atoms): 543 to 597 s each on 16 vCPUs (Intel Xeon).", "LAK ground state, with core levels and field gradients, in VASP (167 atoms): 611 s on 16 vCPUs (Intel Xeon).", "HSE06 ground state, with core levels and field gradients, in VASP (167 atoms): 3,626 s on 16 vCPUs (AMD EPYC)."]}